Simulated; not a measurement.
{"series": "A surface atom desorbs with its end groups (the surface: bare wurtzite ZnO(10-10); the earlier steps: 2 × HX on one Zn; what leaves with it: X₂; the atom: Zn)", "what_changes": "the halogen X", "about": "These values are gathered from the members' own records, and the series may have further members that aren't given here. A pair of members is compared in the methods that have both. The methods disagree on it if two put it in opposite orders, each by more than any stated margin, and it's otherwise too close to tell if one is within that margin. Signs are counted likewise. A percentage is null where the mean size is within the margin. Agreement between methods doesn't show that they're right.", "quantities": [{"quantity": "the largest rise on the whole way from the reactants to the products, any desorption included, in eV", "methods_and_checks": ["Plane-wave PAW DFT on slabs in VASP 6.6.1, with no zero-point terms. A learned potential proposed the structures, r²SCAN+rVV10 converged them, and any other method is a single point on those. This sort of step hasn't been checked against measurements. Where 17 saddles from the same search were set against experiments, mostly for small molecules on silicon and metals, r²SCAN+rVV10's energy from the gas was off by 0.38 eV on average (70% of their mean size), and too low in 16. These checks, and any counts of repeated searches, are from calculations in our DFT code, another code. The quickest 26 of 28 steps that were searched afresh in both codes had the same sort of outcome, though in one a search found only a part of the path. Their r²SCAN+rVV10 barriers and other energies differed by a mean 0.018 eV (under 2%), and by at most 0.05 eV but for two reaction energies (0.13 and 0.28 eV), whose searches probably found different products. The other 2 weren't compared. RPBE has no dispersion term, so can put a state that dispersion binds, as it does a large adsorbed molecule, far too high. The methods' agreement is therefore also counted without it."], "members": [{"member": "F", "note": "Its own record lists a doubt. Its path starts after some of the surface's atoms have changed their bonds, whose barrier wasn't calculated. In r²SCAN+rVV10 its surface after the step lies 0.54 eV above the lowest product found, so a better way to the gas may need up to that much less.", "r²SCAN+rVV10": 3.68, "HSE06-D3(BJ)": 3.56, "rev-vdW-DF2": 3.02, "RPBE": 2.11}, {"member": "Cl", "note": "Its own record lists a doubt.", "r²SCAN+rVV10": 3.37, "HSE06-D3(BJ)": 3.37, "rev-vdW-DF2": 2.77, "RPBE": 1.65}], "agreement": {"margin": 0.03, "all methods but RPBE": {"on_each_member's_sign": {"agree": 2, "disagree": 0}, "on_each_pair's_order": {"agree": 1, "disagree": 0}}, "all methods": {"on_each_member's_sign": {"agree": 2, "disagree": 0}, "on_each_pair's_order": {"agree": 1, "disagree": 0}}, "HSE06-D3(BJ) against r²SCAN+rVV10": {"on_each_member's_sign": {"agree": 2, "disagree": 0}, "on_each_pair's_order": {"agree": 1, "disagree": 0}, "mean_difference": -0.06, "mean_absolute_difference_as_percent_of_the_mean_size": 1.7, "mean_absolute_difference_in_changes_between_members_as_percent_of_their_mean_size": 38.7}, "rev-vdW-DF2 against r²SCAN+rVV10": {"on_each_member's_sign": {"agree": 2, "disagree": 0}, "on_each_pair's_order": {"agree": 1, "disagree": 0}, "mean_difference": -0.63, "mean_absolute_difference_as_percent_of_the_mean_size": 17.9, "mean_absolute_difference_in_changes_between_members_as_percent_of_their_mean_size": 19.4}, "RPBE against r²SCAN+rVV10": {"on_each_member's_sign": {"agree": 2, "disagree": 0}, "on_each_pair's_order": {"agree": 1, "disagree": 0}, "mean_difference": -1.65, "mean_absolute_difference_as_percent_of_the_mean_size": 46.7, "mean_absolute_difference_in_changes_between_members_as_percent_of_their_mean_size": 48.4}}}, {"quantity": "the reaction energy, in eV", "methods_and_checks": ["Plane-wave PAW DFT on slabs in VASP 6.6.1, with no zero-point terms. A learned potential proposed the structures, r²SCAN+rVV10 converged them, and any other method is a single point on those. This sort of step hasn't been checked against measurements. Where 17 saddles from the same search were set against experiments, mostly for small molecules on silicon and metals, r²SCAN+rVV10's energy from the gas was off by 0.38 eV on average (70% of their mean size), and too low in 16. These checks, and any counts of repeated searches, are from calculations in our DFT code, another code. The quickest 26 of 28 steps that were searched afresh in both codes had the same sort of outcome, though in one a search found only a part of the path. Their r²SCAN+rVV10 barriers and other energies differed by a mean 0.018 eV (under 2%), and by at most 0.05 eV but for two reaction energies (0.13 and 0.28 eV), whose searches probably found different products. The other 2 weren't compared. RPBE has no dispersion term, so can put a state that dispersion binds, as it does a large adsorbed molecule, far too high. The methods' agreement is therefore also counted without it."], "members": [{"member": "F", "note": "Its own record lists a doubt. Its path starts after some of the surface's atoms have changed their bonds, whose barrier wasn't calculated. It's to the lowest product found. The path's own is +3.68 eV in r²SCAN+rVV10. The lowest product also has Zn114–O121 formed, which its energy includes. In the lowest product the surface's protons have also moved (H132 from O127 to O121). ", "r²SCAN+rVV10": 3.14, "HSE06-D3(BJ)": 2.97, "rev-vdW-DF2": 2.53, "RPBE": 1.49}, {"member": "Cl", "note": "Its own record lists a doubt.", "r²SCAN+rVV10": 3.37, "HSE06-D3(BJ)": 3.37, "rev-vdW-DF2": 2.77, "RPBE": 1.65}], "agreement": {"margin": 0.03, "all methods but RPBE": {"on_each_member's_sign": {"agree": 2, "disagree": 0}, "on_each_pair's_order": {"agree": 1, "disagree": 0}}, "all methods": {"on_each_member's_sign": {"agree": 2, "disagree": 0}, "on_each_pair's_order": {"agree": 1, "disagree": 0}}, "HSE06-D3(BJ) against r²SCAN+rVV10": {"on_each_member's_sign": {"agree": 2, "disagree": 0}, "on_each_pair's_order": {"agree": 1, "disagree": 0}, "mean_difference": -0.085, "mean_absolute_difference_as_percent_of_the_mean_size": 2.6, "mean_absolute_difference_in_changes_between_members_as_percent_of_their_mean_size": 73.9}, "rev-vdW-DF2 against r²SCAN+rVV10": {"on_each_member's_sign": {"agree": 2, "disagree": 0}, "on_each_pair's_order": {"agree": 1, "disagree": 0}, "mean_difference": -0.605, "mean_absolute_difference_as_percent_of_the_mean_size": 18.6, "mean_absolute_difference_in_changes_between_members_as_percent_of_their_mean_size": 4.3}, "RPBE against r²SCAN+rVV10": {"on_each_member's_sign": {"agree": 2, "disagree": 0}, "on_each_pair's_order": {"agree": 1, "disagree": 0}, "mean_difference": -1.69, "mean_absolute_difference_as_percent_of_the_mean_size": 51.8, "mean_absolute_difference_in_changes_between_members_as_percent_of_their_mean_size": 30.4}}}]}